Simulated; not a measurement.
{"formula": "Li2Hg(HF2)F4", "space_group": "C2/m", "property": "magnetic ground state among collinear orders", "method": {"name": "r²SCAN", "program": "dft", "known_error": "On insulators without a U in our tests, it told rightly whether a magnet has a net moment or is an antiferromagnet in 124 of 135, missed measured ordered moments by 0.4 μB on average, and gave an order to 9 of 22 that really have none. Its competing phases and elements may have used any of our builds. Put on one zero, their energies agreed within 0.13 meV per atom in nine of ten, but about one magnetic run in fifty ended in another state."}, "notes": ["The moments are spins alone, and a site's is that within a sphere whose radius is about 0.4 of its atom's shortest bond.", "A label such as F2 counts that element's sites, in the structure's order.", "The values with spin–orbit coupling rest on a further run, with no atom moved and the spins started along c. All the others leave it out."], "caution": "Some of these results are doubtful; see the notes after them.", "values": {"magnetic_order": "antiferromagnetic", "kind_of_order_is_decided_in_this_method": true, "net_moment_μB_per_formula_unit": 0.0, "site_moments_μB": {"Hg": [0.32, -0.32], "F2": [0.15, -0.15]}, "with_spin_orbit": {"sizes_of_spin_moments_μB": {"Hg": 0.32}}, "without_it_on_the_same_k_points": {"sizes_of_spin_moments_μB": {"Hg": 0.32}}, "list_of_orders": [{"order": "the ground state's order (spins opposed in all of the Hg–Hg pairs at 4.53 Å and none at 5.11 Å)", "energy_meV_per_magnetic_atom": -25}, {"order": "spins opposed in none of the Hg–Hg pairs at 4.53 Å and all at 5.11 Å", "energy_meV_per_magnetic_atom": -25}, {"order": "spins opposed in all of the Hg–Hg pairs at 4.53 Å and half at 5.11 Å", "energy_meV_per_magnetic_atom": -12.7}, {"order": "spins opposed in none of the Hg–Hg pairs at 4.53 Å and half at 5.11 Å", "energy_meV_per_magnetic_atom": -12.7}, {"order": "parallel spins", "energy_meV_per_magnetic_atom": 0}]}, "structure": {"cell": {"a": 5.577, "b": 8.569, "c": 4.517, "beta": 95.95}, "sites": [["Li", "4g", 0, 0.3308, 0], ["Hg", "2c", 0, 0, 0.5], ["H", "2d", 0, 0.5, 0.5], ["F", "4i", 0.4019, 0, 0.267], ["F", "8j", 0.1626, 0.1696, 0.7752]], "relaxed_in": "r²SCAN", "starting_structure": "a calculated one from the Alexandria database"}, "ground_state": {"method": "r²SCAN", "program": "dft", "energy_above_hull_meV_per_atom": 4}, "notes_on_the_results": {"notes": ["By their coarse meshes of k-points, the list's energies can be several meV off.", "Spins are opposed in all of the Hg–Hg pairs at 4.52 Å and in none at 5.11 Å. The spins form alternating (001) layers, 4.5 Å apart.", "This is the lowest state found from eight collinear starts. The list's distances and energies, per Hg, are from rougher runs with fewer k-points, on the structure relaxed from parallel spins. With the two compared states relaxed and with the full k-points, this state lies 26 meV per Hg below parallel spins. The list leaves out further states, from +0.1 up.", "At its size, the gap in r²SCAN is typically 20 to 40% too narrow, by our tests, and can be under half the real one."]}}